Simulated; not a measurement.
{"formula": "KPF6", "space_group": "R-3", "property": "lattice thermal conductivity", "of": {"temperature_K": 600}, "method": {"name": "the phonons' Boltzmann equation with three-phonon, four-phonon and isotope scattering, and wave-like tunnelling between branches, on forces from r²SCAN", "program": "The DFT code, phono3py 4.13 and FourPhonon 1.3, with our own scripts for the force constants", "known_error": "In our tests near 300 K, some in PBEsol, crystals that were too anharmonic for this method or had imaginary modes came out at 0.3 to 4 times the measured value."}, "notes": ["The crystal is taken as perfectly ordered, and any mixing of its elements on one kind of site, as in a solid solution, would usually lower the conductivity, and greatly if their masses differ widely.", "Wavevectors q are in the reciprocal axes of the conventional cell.", "The remaining notes are on the crystal's structure and ground state.", "The gap of a halide in r²SCAN is typically 25 to 35% too narrow, by our tests."], "caution": "Some of these results are doubtful; see the notes after them.", "structure": {"cell": {"a": 7.142, "c": 7.031}, "sites": [["K", "3a", 0, 0, 0], ["P", "3b", 0, 0, 0.5], ["F", "18f", 0.0707, 0.2092, 0.6337]], "relaxed_in": "r²SCAN", "starting_structure": "a calculated one from the Materials Project"}, "values": {"conductivity_W_per_m_K": null}, "ground_state": {"method": "r²SCAN", "program": "dft", "energy_above_hull_meV_per_atom": 0, "magnetic_order": "none"}, "notes_on_the_results": {"notes": ["The conductivity isn't settled, since the calculation gives its phonons a mean width of 34.0% of their frequencies, counting none as over 100%, which is too wide for the method, whose limit is 8%. That width may be the method's error, since the crystal has stiff bonds, with phonons up to 908 cm⁻¹, and where such bonds swing, as in a molecular ion, this method can overstate four-phonon scattering. Without four-phonon scattering, whose calculated rates are unsure once they are so high, the mean width would be 4.7%. The fitted force constants give no imaginary phonon.", "The solution itself came to 0.83 W/(m K), as a mean over directions. That and the figures below may be far off, and count as no values. In our tests, crystals that were too anharmonic mostly came out at 0.4 to 0.9 times their measured conductivities, but CuI at 4 times. The force constants were fitted to the forces in 170 randomly displaced supercells, with Born charges found by perturbation theory with r²SCAN.", "By direction, the solution came to 0.81 W/(m K) in the plane of a and b, and 0.86 along c.", "The heat capacity is 2.91 MJ/(m³ K). In displacements as large as classical thermal motion's, the cubic forces are 18% of the harmonic ones. The strongest bonds set that figure, which says little of a loosely held atom. Over all the modes, most of which carry little heat, the phonons' widths are on average 34.0% of their frequencies, and would be 4.7% without four-phonon scattering. Four-phonon collisions make 54% of the scattering of those that carry the heat.", "Half of the heat is carried by phonons below 44 cm⁻¹, and nine tenths below 825, in a spectrum that reaches 908 and whose widest gap runs from 576 to 727. Half is carried by free paths of over 0.98 nm, in modes that hold 1.2% of the heat capacity. Half is carried by phonons that are faster than 1.9 km/s, and half by those that live longer than 0.52 ps. These medians follow whichever modes still carry the heat, so more scattering can raise them.", "By frequency, in steps of 100 cm⁻¹ from zero, the shares of the heat are 76, 5, 0, 1, 1, 3, 0, 0 and 12%, with 1% above 900. By branch, counted from the lowest at each wavevector, the first 6 carry 32, 21, 20, 2, 1 and 1%, and the other 18 together 24%.", "These are the 8 modes with the largest shares of the heat on this mesh of 1,323 wavevectors, each with its number of equivalent wavevectors, its frequency, speed and lifetime, and their joint share: branch 1 at q = (1/7, 0, 0), ×6, 12 cm⁻¹, 1.7 km/s, 6.9 ps, 4.8%; branch 3 at q = (1/7, 0, 0), ×6, 28 cm⁻¹, 3.5 km/s, 1.1 ps, 3.5%; branch 3 at q = (1/7, 0, 1/9), ×6, 33 cm⁻¹, 3.4 km/s, 1.3 ps, 2.9%; branch 3 at q = (0, 1/7, 1/9), ×6, 29 cm⁻¹, 3.1 km/s, 1.4 ps, 2.5%; branch 2 at q = (1/7, 0, 0), ×6, 16 cm⁻¹, 2.2 km/s, 2.0 ps, 2.4%; branch 1 at q = (0, 0, 1/9), ×2, 9 cm⁻¹, 1.6 km/s, 15 ps, 2.2%; branch 2 at q = (0, 0, 1/9), ×2, 9 cm⁻¹, 1.6 km/s, 15 ps, 2.2%; branch 3 at q = (0, 0, 1/9), ×2, 21 cm⁻¹, 3.9 km/s, 2.3 ps, 1.9%. The modes nearest Γ also stand for the longer waves that the mesh misses, so their shares, and those of the lowest frequencies, depend on the mesh. The four-phonon rates are sampled at random, so the lifetime and share of a mode that is scattered mostly that way can be far off.", "It would be 89% higher without four-phonon scattering, the same with one isotope of each element, and the same by relaxation times. Tunnelling between modes gives 82% of it, or 0.68 W/(m K), which is left out of the shares of the heat above. Our own correction for the longest sound waves, which phono3py's mesh samples poorly, gives 2% of the conductivity. In grains of 100 nm, whose walls scatter every phonon, it is 0.82 W/(m K), or 99% as much. That includes 0.68 W/(m K) of tunnelling, which was calculated again with the walls' scattering added to the modes' widths. Of the heat in those grains, tunnelling aside, half is carried below 45 cm⁻¹ and nine tenths below 827, and the lowest three branches carry 72%. With tunnelling, the conductivity within such a grain is 0.81 W/(m K) along a, 0.81 along b and 0.86 along c. Tunnelling isn't calculated again for the mean values without four-phonon scattering and with one isotope of each element, but is held at 0.68 W/(m K).", "By the fitted force constants, the lowest optical mode at Γ is 58 cm⁻¹, moving the atoms mostly perpendicular to c, with 100% of its kinetic energy on F; and the lowest mode of the waves that double the cell, at q = (0, 1/2, 1), is 45 cm⁻¹, moving the atoms mostly along c, with 64% of its kinetic energy on F, 19% on K and 17% on P. A mode can be low because its atoms are heavy, so these shares needn't show which atom is held most loosely.", "At 600 K its phonons are strongly damped. Heat then also shifts their frequencies, which is left out, and can change the value by a third or more. The widths and the four-phonon share may be too high, and the conductivity too low, since the crystal has stiff bonds, with phonons up to 908 cm⁻¹, and where such bonds swing, as in a molecular ion, this method can overstate four-phonon scattering.", "A separate calculation of its harmonic spectrum, by frozen waves, found no imaginary mode at its own wavevectors."]}, "run_times": {"this_property": ["Drawing of randomly displaced supercells: 1 s on 4 vCPUs (Intel Xeon).", "r²SCAN single point, 174 runs: from 6 s (24 atoms, 2×2×2 k-mesh) to 22 s (40 atoms, 12 k-points) on 4 vCPUs (AMD EPYC), summing to 36 min.", "r²SCAN DFPT permittivity and Born charges with their ground state (8 atoms, 100 k-points, further k-points of its own for the field's response): 9 s on 16 vCPUs (AMD EPYC).", "phono3py and FourPhonon, phonon Boltzmann transport with three-phonon scattering and randomly sampled four-phonon processes, after a fit of force constants to given forces (8 atoms, 1,323 three-phonon q-points): 3.4 min on 16 vCPUs (AMD EPYC).", "Together these used 3.3 vCPU-hours."]}}